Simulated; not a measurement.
{"formula": "Cd2SeS", "space_group": "P-4m2", "property": "lattice thermal conductivity", "of": {"temperature_K": 600}, "method": {"name": "the phonons' Boltzmann equation with three-phonon, four-phonon and isotope scattering, and wave-like tunnelling between branches, on forces from r²SCAN+rVV10", "program": "The DFT code, phono3py 4.13 and FourPhonon 1.3, with our own scripts for the force constants", "known_error": "In our tests near 300 K, some in PBEsol, crystals that were too anharmonic for this method or had imaginary modes came out at 0.3 to 4 times the measured value."}, "notes": ["Se and S are ordered here on sites with like surroundings, over which a real sample may mix them at random. The conductivity is the ordered model's. Scattering by disorder is left out, so the disordered alloy's may be several times lower, above all where it mixes unlike masses.", "Wavevectors q are in the reciprocal axes of the conventional cell.", "The remaining notes are on the crystal's structure and ground state.", "The gap in r²SCAN+rVV10 is typically 20 to 30% too narrow, by our tests."], "caution": "Some of these results are doubtful; see the notes after them.", "values": {"conductivity_W_per_m_K": null}, "structure": {"cell": {"a": 4.226, "c": 5.973}, "sites": [["Cd", "2g", 0, 0.5, 0.2621], ["Se", "1a", 0, 0, 0], ["S", "1c", 0.5, 0.5, 0.5]], "relaxed_in": "r²SCAN+rVV10", "starting_structure": "a calculated one from the Open Quantum Materials Database"}, "ground_state": {"method": "r²SCAN+rVV10", "program": "dft", "energy_above_hull_meV_per_atom": 7, "magnetic_order": "none"}, "notes_on_the_results": {"notes": ["The conductivity isn't settled, since in displacements as large as thermal motion's at 600 K the cubic forces are 34.4% of the harmonic ones, and we trust force constants of the lattice at rest only up to 30%. Its phonons' widths are on average 5.5% of their frequencies. The fitted force constants give no imaginary phonon.", "The solution itself came to 2.55 W/(m K), as a mean over directions. That and the figures below may be far off, and count as no values. In our tests, crystals that were too anharmonic mostly came out at 0.4 to 0.9 times their measured conductivities, but CuI at 4 times. The force constants were fitted to the forces in 128 randomly displaced supercells, with Born charges found by perturbation theory with r²SCAN.", "By direction, the solution came to 2.55 W/(m K) in the plane of a and b, and 2.54 along c.", "The heat capacity is 1.53 MJ/(m³ K). In displacements as large as classical thermal motion's, the cubic forces are 34% of the harmonic ones. The strongest bonds set that figure, which says little of a loosely held atom. Over all the modes, most of which carry little heat, the phonons' widths are on average 5.5% of their frequencies, and would be 2.8% without four-phonon scattering. Four-phonon collisions make 51% of the scattering of those that carry the heat.", "Half of the heat is carried by phonons below 27 cm⁻¹, and nine tenths below 71, in a spectrum that reaches 289 and whose widest gap runs from 205 to 249. Half is carried by free paths of over 53 nm, in modes that hold 0.72% of the heat capacity. Half is carried by phonons that are faster than 1.9 km/s, and half by those that live longer than 30 ps. These medians follow whichever modes still carry the heat, so more scattering can raise them.", "By frequency, in steps of 20 cm⁻¹ from zero, the shares of the heat are 29, 44, 13, 4, 2 and 4%, with 2% above 120. By branch, counted from the lowest at each wavevector, the first 6 carry 24, 34, 25, 4, 11 and 1%, and the other 6 together 1%.", "These are the 8 modes with the largest shares of the heat on this mesh of 3,757 wavevectors, each with its number of equivalent wavevectors, its frequency, speed and lifetime, and their joint share: branch 3 at q = (1/17, 0, 0), ×4, 18 cm⁻¹, 3.9 km/s, 110 ps, 5.3%; branch 3 at q = (1/17, 0, 1/13), ×8, 27 cm⁻¹, 4.1 km/s, 52 ps, 4.8%; branch 2 at q = (1/17, 0, 0), ×4, 11 cm⁻¹, 2.2 km/s, 170 ps, 2.7%; branch 3 at q = (1/17, 1/17, 0), ×4, 24 cm⁻¹, 3.6 km/s, 66 ps, 2.4%; branch 2 at q = (1/17, 0, 1/13), ×8, 10 cm⁻¹, 1.7 km/s, 140 ps, 2.2%; branch 2 at q = (2/17, 1/17, 1/13), ×16, 20 cm⁻¹, 2.3 km/s, 49 ps, 2.1%; branch 3 at q = (0, 0, 1/13), ×2, 16 cm⁻¹, 3.6 km/s, 100 ps, 2.0%; branch 3 at q = (1/17, 1/17, 1/13), ×8, 30 cm⁻¹, 3.6 km/s, 31 ps, 2.0%. The modes nearest Γ also stand for the longer waves that the mesh misses, so their shares, and those of the lowest frequencies, depend on the mesh. The four-phonon rates are sampled at random, so the lifetime and share of a mode that is scattered mostly that way can be far off.", "It would be 181% higher without four-phonon scattering, 1% higher with one isotope of each element, and 1% lower by relaxation times, which treat every collision as resisting the flow. The rise without four-phonon scattering is more than those collisions' share suggests, partly since it rests on modes with little other scattering, which are sampled coarsely. Tunnelling between modes gives 4% of it, or 0.10 W/(m K), which is left out of the shares of the heat above. Our own correction for the longest sound waves, which phono3py's mesh samples poorly, gives 11% of the conductivity. In grains of 100 nm, whose walls scatter every phonon, it is 1.60 W/(m K), or 63% as much. Of the heat in those grains, tunnelling aside, half is carried below 35 cm⁻¹ and nine tenths below 99, and the lowest three branches carry 73%. With the bulk crystal's tunnelling, the conductivity within such a grain is 1.64 W/(m K) along a, 1.64 along b and 1.50 along c. Tunnelling isn't calculated again for the mean values without four-phonon scattering, with one isotope of each element and in grains, but is held at 0.10 W/(m K).", "By the fitted force constants, the lowest optical mode at Γ is 45 cm⁻¹, moving the atoms mostly perpendicular to c, with 81% of its kinetic energy on Cd and 12% on Se; and the lowest mode of the waves that double the cell, at R, is 32 cm⁻¹, moving the atoms mostly perpendicular to c, with 64% of its kinetic energy on Cd and 36% on Se. Under 40 cm⁻¹ the fit can be off by tens of cm⁻¹, and can hide a weak instability.", "At 600 K its phonons are strongly damped. Heat then also shifts their frequencies, which is left out, and can change the value by a third or more.", "A separate calculation of its harmonic spectrum, by frozen waves, found no imaginary mode at its own wavevectors."]}, "run_times": {"this_property": ["Drawing of randomly displaced supercells: 1 s on 4 vCPUs (AMD EPYC).", "r²SCAN+rVV10 single point, 40 runs: from 11 s (32 atoms, 2×2×2 k-mesh) to 35 s (32 atoms, 3×3×3 k-mesh) on 16 vCPUs (AMD EPYC), summing to 11 min.", "r²SCAN+rVV10 single point, 92 runs: from 12 s (16 atoms, 2×2×2 k-mesh) to 36 s (24 atoms, 12 k-points) on 4 vCPUs (AMD EPYC), summing to 41 min.", "r²SCAN DFPT permittivity and Born charges with their ground state (4 atoms, 216 k-points, 1,000-point k-mesh for the density and further k-points of its own for the field's response): 80 s on 4 vCPUs (AMD EPYC).", "phono3py and FourPhonon, phonon Boltzmann transport with three-phonon scattering and randomly sampled four-phonon processes, after a fit of force constants to given forces (4 atoms, 3,757 three-phonon q-points): 1.9 min on 16 vCPUs (Intel Xeon).", "Together these used 6.1 vCPU-hours."]}}